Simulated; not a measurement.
{"formula": "KAu(SO4)2", "space_group": "C2/c", "property": "refractive index and optical absorption", "method": {"name": "r²SCAN by independent particles, moved to HSE06's gap, without excitons, local fields, phonons or spin–orbit coupling", "program": "dft", "known_error": "In our tests on 54 crystals with direct gaps over 1.2 eV, it missed the refractive index measured below the gap by 3% on average, while Abbe numbers were about a quarter too high, and absorption near the edge was often only half the measured."}, "notes": ["Local fields, which are strong in a molecule or a molecular ion, would lower the index most along its bonds, and can halve the birefringence. If p, d or f levels of Au form a band edge, spin–orbit coupling mixes them, which can brighten a weak or forbidden transition, though not one that parity forbids, and can shrink the spread between polarisations.", "If this gap lies between the filled and the empty d levels of Au, excitations within that shell can absorb light far below it.", "The onsets share the error of HSE06's gap. In our one test on a compound with trivalent Cu, Ag or Au, the mixed-valent AgO, HSE06's gap was a few tenths of an eV narrower than the measured one, though it often overstates other metals' gaps between d levels.", "Coordinates of k are in the reciprocal axes of the conventional cell.", "The remaining notes are on the crystal's structure and ground state.", "In our tests on compounds of Rh, Ir, Pd, Pt or Au with oxygen or a halogen, the gap in r²SCAN was typically 30 to 50% narrower than HSE06's, which may itself be too wide."], "caution": "Some of these results are doubtful; see the notes after them.", "structure": {"cell": {"a": 11.157, "b": 7.267, "c": 9.462, "beta": 118.41}, "sites": [["K", "4e", 0, 0.4759, 0.25], ["Au", "4a", 0, 0, 0], ["S", "8f", 0.199, 0.0174, 0.861], ["O", "8f", 0.1142, 0.112, 0.2171], ["O", "8f", 0.1479, 0.2017, 0.8207], ["O", "8f", 0.1581, 0.4881, 0.5844], ["O", "8f", 0.1731, 0.064, 0.495]], "relaxed_in": "r²SCAN", "starting_structure": "a measured one from the Crystallography Open Database"}, "values": {"refractive_index_at_long_wavelengths": 1.83, "electronic_permittivity": 3.33, "refractive_index_at_589_nm": 1.89, "refractive_index_at_589_nm_by_polarisation": {"along b": 1.64, "nearly perpendicular to the ab plane": 1.95, "at 10° from a": 2.06}, "birefringence_at_long_wavelengths": 0.332, "birefringence_at_589_nm": 0.42, "abbe_number": 14, "onset_of_direct_absorption_at_1_per_μm_eV": 3.28, "onset_above_band_gap_eV": 0.12, "onset_of_direct_absorption_at_10_per_μm_eV": 3.9, "direct_absorption_at_589_nm_per_μm": 0, "efficiency_of_an_ideal_solar_cell_0.5_μm_thick_by_direct_absorption_percent": 1.7}, "ground_state": {"method": "r²SCAN", "program": "dft", "energy_above_hull_meV_per_atom": 0, "magnetic_order": "none"}, "notes_on_the_results": {"notes": ["Every transition is moved up by 1.24 eV, which makes the least direct gap 3.22 eV, as in HSE06. The band gap in HSE06 is 3.15 eV, and without phonons nothing is absorbed between the two.", "The transition across r²SCAN's least direct gap, at a point near k = (0, 0.63, 0), is forbidden or nearly so: its Kane energy 2|p|²/m is under 0.01 eV. No transition at that point up to 3.0 eV higher has a mean Kane energy of 1 eV.", "Some polarisation reaches 1 per μm at 3.23 eV, and at 3.89 eV all of them do, a spread of 0.66 eV. The first polarisation lies along c and the last along b, 90° apart. In between, the strongest absorption falls back to 0.75 per μm, at 3.70 eV.", "Up to 10 eV, the mean ε₂, smoothed, has peaks of 6.3 at 4.1 eV, 1.8 at 6.0 eV and 1.8 at 9.6 eV.", "Sunlight (AM1.5G) offers 1.2 mA/cm² above the band gap of 3.15 eV, of which a film 500 nm thick on a mirror, with no reflection at its front, absorbs 0.7 by direct transitions. With only the radiative loss of a perfect absorber with that gap, a film's efficiency would be 1.7%.", "Spin–orbit coupling, which is left out, widens the least direct gap by 0.08 eV, and may move the onsets by as much.", "In hindsight, the test on AgO probably shows no error of HSE06's."]}, "run_times": {"this_property": ["HSE06 single point with band energies (24 atoms, 36 k-points, bands at 6 k-points): 39 s on 16 vCPUs (AMD EPYC).", "r²SCAN single point with independent-particle optics, 2 runs (24 atoms, 60 k-points): 25 s (1 k-point for the optics, 35 empty bands) and 9.5 min (73 empty bands) on 4 vCPUs (AMD EPYC).", "Together these used 50 vCPU-minutes."]}}